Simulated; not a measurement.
{"formula": "Co2NiCu", "space_group": "R-3m", "property": "relaxed structure and formation energy", "method": {"name": "r²SCAN", "program": "dft", "known_error": "On magnetic metals in our tests, it missed measured formation enthalpies by 0.08 eV per atom and volumes by 2% on average. Its competing phases and elements may have used any of our builds. Put on one zero, their energies agreed within 0.13 meV per atom in nine of ten, but about one magnetic run in fifty ended in another state."}, "notes": ["A learned potential took the relaxation's first steps, and DFT finished it. No distortion of lower symmetry was looked for, except any that an order of spins or orbitals brings, so the crystal may be unstable against one.", "The hull is built from a list of measured and predicted phases of these elements, in the same method. Most of those were relaxed by a learned potential and then loosely by DFT, which in a few left the potential's cell as it was.", "In our tests the cohesive energies of 22 transition metals missed by 0.4 eV per atom on average, and a compound carries its elements' errors in proportion.", "The states at the Fermi level are averaged over about 0.1 eV.", "The formation energy is relative to ferromagnetic fcc Co (lower in r²SCAN than its usual form), ferromagnetic fcc Ni and fcc Cu.", "Our list of phases has no other structure of this formula, so none was compared.", "r²SCAN puts the magnetic metals Cr, Fe and Co too low in energy beside many of their compounds, so one that has been made can seem unstable, most of all where that element is among its competing phases. In our tests, the formation energies of CoSb, Co₂P, Zr₂Co, HfCo₂, FeGe, FeSi and Cr₃Si lay about 0.1 to 0.2 eV per atom above measured ones, but those of Pt's alloys with Cr or Fe (CrPt₃, FePt, FePt₃ and Fe₃Pt) lay about as far below.", "r²SCAN can give a metal moments that are too large, or that the real one lacks, and can choose the wrong order."], "structure": {"cell": {"a": 2.464, "c": 24.881}, "sites": [["Co", "6c", 0, 0, 0.2518], ["Ni", "3a", 0, 0, 0], ["Cu", "3b", 0, 0, 0.5]], "relaxed_in": "r²SCAN", "before_relaxation": {"source": "a calculated one from the Alexandria database", "space_group": "R-3m", "cell": {"a": 2.485, "c": 24.949}, "sites": [["Co", "6c", 0, 0, 0.252], ["Ni", "3a", 0, 0, 0], ["Cu", "3b", 0, 0, 0.5]]}}, "values": {"formation_energy_eV_per_atom": 0.078, "energy_above_hull_meV_per_atom": 95, "cohesive_energy_eV_per_atom": 4.42, "band_gap_eV": 0.0, "states_at_fermi_level_per_eV_per_atom": 0.85, "unenhanced_sommerfeld_coefficient_mJ_per_K2_per_mol_of_atoms": 2.0, "density_g_per_cm3": 9.14, "volume_Å3_per_atom": 10.9, "magnetic_order": "ferromagnetic", "kind_of_order_is_decided_in_this_method": true, "net_moment_μB_per_formula_unit": 4.34, "dimensions_of_bonding": 3, "is_polar": false, "nearest_neighbours_Å": {"Co–Co": 2.46, "Cu–Cu": 2.46, "Ni–Ni": 2.46}, "neighbours": {"Co": "6 Co at 2.46 Å, 3 Ni at 2.48 Å and 3 Cu at 2.55 Å [cuboctahedron]", "Ni": "6 Ni at 2.46 Å and 6 Co at 2.48 Å [cuboctahedron]", "Cu": "6 Cu at 2.46 Å and 6 Co at 2.55 Å [cuboctahedron]"}, "lowest_mixture_of_other_formulas": [{"formula": "Co3Ni", "space_group": "P6_3/mmc", "share_of_atoms": 0.5, "formation_energy_eV_per_atom": -0.021, "structure_is_from": "the Materials Project"}, {"formula": "CoNi", "space_group": "Pmma", "share_of_atoms": 0.25, "formation_energy_eV_per_atom": -0.024, "structure_is_from": "our own calculations"}, {"formula": "Cu", "share_of_atoms": 0.25}], "energy_above_that_mixture_meV_per_atom": 95}, "run_times": {"relaxation_and_ground_state": ["The learned potential PET-OMat, first guess at the structure, which DFT may not use (4 atoms): 6 s on 4 vCPUs (AMD EPYC).", "r²SCAN single point, 12 runs: from 8 s (4 atoms, 784 k-points, light settings) to 96 s (8 atoms, 392 k-points, spin-polarised, light settings) on 4 vCPUs (Intel Xeon), summing to 5.6 min.", "r²SCAN single point, 2 runs (spin-polarised): 35 s (8 atoms, 2,700 k-points) and 75 s (16 atoms, 256 k-points, light settings) on 16 vCPUs (Intel Xeon).", "r²SCAN relaxation (4 atoms, 1,024 k-points, spin-polarised, 6 steps): 33 s on 4 vCPUs (Intel Xeon).", "r²SCAN relaxation, 6 runs (spin-polarised): from 11 s (8 atoms, 512 k-points, 6 steps) to 52 s (16 atoms, 240 k-points, 6 steps) on 16 vCPUs, summing to 3.2 min.", "r²SCAN single point (8 atoms, 392 k-points, spin-polarised, light settings): 7.7 min on 4 vCPUs (Intel Xeon).", "r²SCAN single point with band energies (4 atoms, 5,400 k-points, bands at 525 k-points, spin-polarised): 28 s on 16 vCPUs (Intel Xeon).", "Together these used 2.4 vCPU-hours."]}}